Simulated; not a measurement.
{"formula": "YPtSb", "space_group": "F-43m", "property": "point defect", "of": {"defect": "Te on Sb's site"}, "method": {"name": "HSE06 supercell at one k-point, with the atoms held where r²SCAN left them after a search in PBEsol, and corrected for its size", "program": "VASP 6.6.1, with our DFT code for the band gap and the permittivities, and pydefect 0.10.1 for the correction", "known_error": "Twenty donors' levels were 0.13 eV from measured ones on average, but the eight deeper than 0.1 eV were 0.3 off and the worst 1.2."}, "notes": ["Charges from +1 to −1 were calculated, in a supercell of 48 atoms whose images lie 11.4 Å apart. There, at one mean-value k-point, away from Γ, VASP relaxed eight defect structures with PBEsol, and then, with r²SCAN, the best at each charge that the defect held. A relaxation stops, often at its first step in the second functional, once it is predicted to gain under 4 meV more in the first or 8 meV in the second, and that gain is counted. One that runs out of steps may have up to 50 meV left. The size correction (after Kumagai and Oba) uses a static permittivity of 19.3. Across a direct gap of only 0.46 eV that permittivity may be too large, and so the correction too small.", "Only the nearest neighbours are listed, so longer bonds may be left out.", "A shallow level's depth isn't the hybrid's own, since the model takes its mass and permittivity from the study in r²SCAN.", "The remaining notes are on the crystal's structure and ground state.", "The ground state's two gaps alone don't show whether spin–orbit coupling has inverted the bands.", "With spin–orbit coupling a gap in r²SCAN is usually too narrow, unless the bands are inverted, so it needn't be nearer the real one than the gap without."], "caution": "Some of these results are doubtful; see the notes after them.", "values": {"host_band_gap_eV": 0.79, "stable_charges": [1, 0], "further_charges_may_be_stable": true, "transition_levels": [{"charges": "+1/0", "above_valence_band_eV": 0.79, "below_conduction_band_eV": 0.0, "kind": "shallow donor"}]}, "structure": {"cell": {"a": 6.585}, "sites": [["Y", "4a", 0, 0, 0], ["Pt", "4c", 0.25, 0.25, 0.25], ["Sb", "4b", 0.5, 0.5, 0.5]], "relaxed_in": "r²SCAN", "starting_structure": "a measured one from the Crystallography Open Database"}, "ground_state": {"method": "r²SCAN", "program": "our DFT code", "energy_above_hull_meV_per_atom": 0, "magnetic_order": "none"}, "notes_on_the_results": {"notes": ["VASP then ran HSE06 on two of the defect's structures and on the perfect cell, with the atoms held. Those are the states that were stable in r²SCAN or might become so, and the hybrid hasn't tested any other charge. The valence-band top is the perfect cell's highest level, moved by r²SCAN's step from its k-point to the true top, and the gap of 0.8 eV is HSE06's by our DFT code. These values leave out spin–orbit coupling, which narrows the ground state's gap by 0.21 eV.", "As the Fermi level rises through the gap, the defect's charge goes from +1 to 0. (+1/0) is shallow: no deeper state of its electron was found, and a hydrogen-like model with a calculated band mass of 0.099 free-electron masses binds it by under 0.01 eV. No negative state was found to be stable in the gap.", "Counting from the valence-band top, the study from r²SCAN's energies, in the same gap, has (+1/0) shallow, under 0.01 eV from the conduction-band bottom by a hydrogen-like model.", "At a charge of +1, it has 4 Pt at 2.90 Å and 6 Y at 3.31 Å, where Sb had 4 Pt at 2.85 Å and 6 Y at 3.29 Å.", "In HSE06 some of the charge is in a band at a charge of 0, so that state is left out.", "This method can miss carriers that trap themselves on low-spin Co in its oxides, so it may miss one on Pt here, and a shallow level may in truth be deep. At a charge of −1 the extra electrons spread widely from each of the search's usual starting structures that settled in PBEsol, whose conduction band lies too low. So four distorted starting structures were relaxed again at a k-point where that band lies 0.43 eV higher. None gave a settled structure with those electrons localised in the gap. A DX centre isn't ruled out.", "These further numbers aren't settled. A state at a charge of 0 isn't counted, since some of the charge is in a band. If it is counted, then by HSE06's own states, at +1 and 0, (+1/0) lies 0.08 eV below the conduction-band bottom. The energy of so spread an electron depends on the cell. At its one k-point, the perfect crystal's lowest empty level lies 0.18 eV above the conduction-band bottom, and the electron gains up to 0.11 eV by exchange with itself.", "The remaining notes are on the crystal's structure and ground state.", "Without spin–orbit coupling, a narrow gap in r²SCAN of a compound of Sb, Te, Hg or Tl can be too wide as well as too narrow."]}, "run_times": {"this_property": ["Our DFT code, r²SCAN single point (3 atoms, 5×5×5 k-mesh): 6 s on 4 vCPUs (AMD EPYC).", "Our DFT code, HSE06 single point (3 atoms, 6×6×6 k-mesh): 9 s on 16 vCPUs (AMD EPYC).", "Our DFT code, r²SCAN single point with band energies (3 atoms, 7×7×7 k-mesh, bands at 4 k-points): 5 s on 4 vCPUs (AMD EPYC).", "Our DFT code, r²SCAN DFPT Γ-point phonons, permittivity and Born charges with their ground state (3 atoms, 8×8×8 k-mesh, further k-points of its own for the field's response): 38 s on 4 vCPUs (AMD EPYC).", "pydefect, finite-size charge corrections, 8 runs: 2 to 3 s each on 4 vCPUs, summing to 17 s.", "Its runs, timed or not, include those on the perfect crystal, and the semilocal search for the defect's structures."]}}